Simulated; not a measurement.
{"formula": "CuInI4", "space_group": "I-4", "property": "electric field gradients and quadrupole couplings", "method": {"name": "r²SCAN+rVV10", "program": "dft", "known_error": "In our tests on 74 crystals, 83 quadrupole couplings of various elements lay typically 10% from the measured ones, and within 25% four times in five, though small ones can be far off."}, "notes": ["The gradients are for atoms at rest. Vzz is the tensor's principal value of largest size. A coupling is the size of eQVzz/h, for the isotope's tabulated quadrupole moment Q (Stone, IAEA, INDC(NDS)-0833, 2021).", "Spin–orbit coupling is left out, which can move the gradients at and beside In and I. In our tests it moved some heavy elements' by next to nothing, and Bi's in Bi₂Se₃ by over half.", "The remaining notes are on the crystal's structure and ground state.", "r²SCAN+rVV10 puts Cu's and Ag's filled d levels too high, so such a compound's gap is typically 1 to 2 eV too narrow, and can close.", "With spin–orbit coupling a gap in r²SCAN+rVV10 is usually too narrow, so it needn't be nearer the real one than the gap without."], "structure": {"cell": {"a": 6.117, "c": 11.95}, "sites": [["Cu", "2a", 0, 0, 0], ["In", "2c", 0, 0.5, 0.25], ["I", "8g", 0.2624, 0.2398, 0.1187]], "relaxed_in": "r²SCAN+rVV10", "starting_structure": "a calculated one, made by putting other elements into a structure from the Materials Project or the Crystallography Open Database and relaxing it with the learned potential PET-OMat"}, "values": {"sites": {"Cu": {"Vzz_1e21_V_per_m2": -0.56, "asymmetry": 0.0, "Vzz_axis": "along c", "isotope": "63Cu", "quadrupole_coupling_size_MHz": 2.95, "highest_NQR_line_MHz": 1.48}, "In": {"Vzz_1e21_V_per_m2": 0.197, "asymmetry": 0.0, "isotope": "115In", "quadrupole_coupling_size_MHz": 3.68, "highest_NQR_line_MHz": 0.613}, "I": {"Vzz_1e21_V_per_m2": 50.4, "asymmetry": 0.67, "isotope": "127I", "quadrupole_coupling_size_MHz": 838, "highest_NQR_line_MHz": 234}}}, "ground_state": {"method": "r²SCAN+rVV10", "program": "dft", "energy_above_hull_meV_per_atom": 0, "magnetic_order": "none"}, "notes_on_the_results": {"notes": ["By Löwdin's projections, Cu's d orbitals hold 9.89 electrons, and dxy + dx²−y² − (dxz + dyz)/2 − dz² is −0.02, with z along the axis of Vzz. These counts move charge from anions to cations, so they compare only between sites with like neighbours, and to about 0.03 electron. A positive imbalance makes Vzz more positive, but uneven p orbitals, which aren't counted, often outweigh it."]}, "run_times": {"this_property": ["r²SCAN+rVV10 single point with electric field gradients (6 atoms, 200 k-points): 44 s on 4 vCPUs (Intel Xeon).", "r²SCAN+rVV10 single point (6 atoms, 200 k-points): 93 s on 4 vCPUs (Intel Xeon).", "Together these used 9.1 vCPU-minutes."]}}